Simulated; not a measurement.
{"formula": "Y2Ni4AsP3", "space_group": "P-4m2", "property": "electric field gradients and quadrupole couplings", "method": {"name": "r²SCAN", "program": "our DFT code", "known_error": "In our tests on 74 crystals, 83 quadrupole couplings of various elements lay typically 10% from the measured ones, and within 25% four times in five, though small ones can be far off."}, "notes": ["The gradients are for atoms at rest. Vzz is the tensor's principal value of largest size. A coupling is the size of eQVzz/h, for the isotope's tabulated quadrupole moment Q (Stone, IAEA, INDC(NDS)-0833, 2021). A site's number counts its element's sites in the structure's order."], "caution": "Some of these results are doubtful; see the notes after them.", "values": {"sites": {"Y": {"Vzz_1e21_V_per_m2": 1.12, "asymmetry": 0.1}, "Ni1": {"Vzz_1e21_V_per_m2": 0.26, "asymmetry": 0.0, "isotope": "61Ni", "quadrupole_coupling_size_MHz": 0.999, "highest_NQR_line_MHz": 0.5}, "Ni2": {"Vzz_1e21_V_per_m2": 0.28, "asymmetry": 0.0, "isotope": "61Ni", "quadrupole_coupling_size_MHz": 1.12, "highest_NQR_line_MHz": 0.558}, "Ni3": {"Vzz_1e21_V_per_m2": 0.44, "asymmetry": 0.68, "isotope": "61Ni", "quadrupole_coupling_size_MHz": 1.72, "highest_NQR_line_MHz": 0.923}, "As": {"Vzz_1e21_V_per_m2": -12.8, "asymmetry": 0.0, "Vzz_axis": "along c", "isotope": "75As", "quadrupole_coupling_size_MHz": 96.4, "highest_NQR_line_MHz": 48.2}, "P1": {"Vzz_1e21_V_per_m2": -4.83, "asymmetry": 0.0}, "P2": {"Vzz_1e21_V_per_m2": -0.07, "asymmetry": 0.9}}}, "structure": {"cell": {"a": 3.997, "c": 9.129}, "sites": [["Y", "2g", 0, 0.5, 0.2456], ["Ni", "1a", 0, 0, 0], ["Ni", "1b", 0.5, 0.5, 0], ["Ni", "2g", 0, 0.5, 0.6255], ["As", "1c", 0.5, 0.5, 0.5], ["P", "1d", 0, 0, 0.5], ["P", "2g", 0, 0.5, 0.8717]], "relaxed_in": "r²SCAN", "starting_structure": "a calculated one from the Alexandria database"}, "ground_state": {"method": "r²SCAN", "program": "our DFT code", "energy_above_hull_meV_per_atom": 79, "magnetic_order": "none"}, "notes_on_the_results": {"notes": ["By Löwdin's projections, As's p orbital along the axis of Vzz holds 1.36 electrons, and the two across it 1.14 each on average. These counts move charge from anions to cations, so they compare only between sites with like neighbours, and to about 0.03 electron. In our tests such counts followed large changes of a gradient, but not always those of about 10%.", "The gradient at Ni1, Ni2 and Ni3 is less sure than the known error says. In our repeats of gradients over 0.3 × 10²¹ V/m² that passed our other checks, our DFT code's and VASP's sizes differed by over a quarter at 17 of 48 sites of Ni and 12 of 44 of Ir, against 4% of all others.", "At Y, Ni1, Ni2, Ni3, P1 and P2, a coarser mesh of k-points may change the gradient by up to a quarter, or by 0.04 × 10²¹ V/m² where it is small.", "Where the asymmetry is near 1, Vzz's sign and axis say little."]}, "run_times": {"this_property": ["Our DFT code, r²SCAN single point with electric field gradients (10 atoms, 2,700 k-points): 24 s on 16 vCPUs (AMD EPYC).", "Our DFT code, r²SCAN single point with electric field gradients (10 atoms, 1,210 k-points): 51 s on 4 vCPUs (AMD EPYC).", "Our DFT code, r²SCAN single point (10 atoms, 588 k-points): 61 s on 4 vCPUs (Intel Xeon).", "Together these used 14 vCPU-minutes."]}}